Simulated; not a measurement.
{"formula": "Cs2LaPu3O12", "space_group": "C2/m", "property": "effective masses", "method": {"name": "r²SCAN without spin–orbit coupling or phonons, as the bare bands' conductivity masses, averaged over each edge's carriers at 300 K", "program": "The DFT code and BoltzTraP2 26.3.1"}, "notes": ["A carrier's mass is the harmonic mean over directions.", "The distance to the next band is the least at one k-point, among the states within 0.1 eV of the edge.", "A density-of-states mass is that of one band with both spins which would hold as many carriers.", "The moments are held in their order, which a real crystal may have lost at 300 K. Another order, even of nearly the same energy, can halve or double a heavy mass.", "Values are capped at 50 mₑ. A heavier mass is only rough, and the interpolation's noise can make it far too light.", "In reality an actinide's 5f bands are much changed by spin–orbit coupling and by correlation, which are left out, so the figures for any edge that is made of them are only a rough guide.", "Coordinates of k are in the reciprocal axes of the conventional cell.", "The remaining notes are on the crystal's structure and ground state.", "A partly filled 5f shell has several states in r²SCAN, and a calculation can end in one that is up to 0.1 eV per atom above the lowest, with another gap and another ranking of the magnetic orders. An order of the 5f electrons can distort a crystal far more here than it really does: in our tests it strained a cubic one by 3.5%.", "r²SCAN puts the filled 5f levels of plutonium too high and the empty ones too low, so the real gap may be much wider than r²SCAN's, as it was by 1.5 to 2 eV in our tests of three dioxides.", "r²SCAN can choose the wrong magnetic order, or give one to a crystal that really has none."], "caution": "Some of these results are doubtful; see the notes after them.", "values": {"electron_mass_mₑ": 3.2, "electron_masses_by_direction_mₑ": {"at 15° from the normal to the ab plane": 1.9, "along b": 2.5, "at 15° from a": "over 50"}, "electron_density_of_states_mass_mₑ": 3.5, "effective_density_of_conduction_states_at_300_K_per_cm3": 1.7e+20, "conduction_bottom_at": "Γ", "distance_to_the_next_conduction_band_of_its_spin_eV": 0.07, "distance_to_the_conduction_bottom_of_the_other_spin_eV": 0.37, "hole_mass_mₑ": 7.6, "hole_masses_by_direction_mₑ": {"along b": 4.9, "at 3° from a": 5.9, "at 3° from the normal to the ab plane": "over 50"}, "hole_density_of_states_mass_mₑ": 5.4, "effective_density_of_valence_states_at_300_K_per_cm3": 3.2e+20, "valence_top_at": "zone-boundary point k = (0, 0, 0.5)", "distance_to_the_next_valence_band_of_its_spin_eV": 0.01, "distance_to_the_valence_top_of_the_other_spin_eV": 0.59}, "structure": {"cell": {"a": 12.5, "b": 7.859, "c": 8.002, "beta": 123.46}, "sites": [["Cs", "4i", 0.375, 0, 0.6165], ["La", "2a", 0, 0, 0], ["Pu", "2c", 0, 0, 0.5], ["Pu", "4e", 0.25, 0.25, 0], ["O", "4i", 0.0761, 0, 0.3418], ["O", "4i", 0.2226, 0, 0.0862], ["O", "8j", 0.1032, 0.2952, 0.9895], ["O", "8j", 0.1266, 0.182, 0.6775]], "relaxed_in": "r²SCAN", "starting_structure": "a calculated one from the Alexandria database"}, "ground_state": {"method": "r²SCAN", "program": "dft", "energy_above_hull_meV_per_atom": 24, "magnetic_order": "ferromagnetic", "kind_of_order_is_decided_in_this_method": false}, "notes_on_the_results": {"notes": ["Electrons, whose edge lies at Γ: 1.87 mₑ at 15° from the normal to the ab plane, 2.54 along b and 690 at 15° from a, with a harmonic mean of 3.23. Their density-of-states mass, that of one band with both spins which would hold as many carriers as all their valleys do, is 3.54 mₑ. At the edge's own wavevector, the next band of its spin lies 0.17 eV higher. Among the states within 0.1 eV of the edge, that vertical distance falls to about 0.07 eV. The other spin's edge lies about 0.37 eV higher.", "The valence band comes within 0.02 eV of its top at Γ too.", "Holes, whose edge lies at the zone-boundary point k = (0, 0, 0.5): 4.90 mₑ along b, 5.86 at 3° from a and 52 at 3° from the normal to the ab plane, with a harmonic mean of 7.62. Their band comes within 0.02 eV of that edge at Γ, where the gap counts as direct. Their density-of-states mass, that of one band with both spins which would hold as many carriers as all their valleys do, is 5.45 mₑ. At the edge's own wavevector, the next band of its spin lies 0.11 eV lower. Among the states within 0.1 eV of the edge, that vertical distance falls to about 0.01 eV. The other spin's edge lies about 0.59 eV lower.", "HSE06 puts a band edge in another valley, so the masses may differ from these.", "The gap of these bands, 0.90 eV, is well under HSE06's, 2.48, so their edges may be other states than the real ones, or have other shapes.", "The remaining notes are on the crystal's structure and ground state.", "The crystal's relaxation began in space group R-3m with 18 atoms in the primitive cell, and didn't keep that symmetry.", "The ground state's moments on plutonium are the spins alone, without the orbital moments that spin–orbit coupling brings. The real moments on plutonium, and their order, may be quite different, or they may vanish.", "The magnetic order is undecided, since an order that lay near or below parallel spins in rougher runs has no final run on this structure."], "on_the_method": {"known_error": "We have no test on magnets or on bands as narrow as its electrons' and holes', whose masses depend strongly on the functional, and whose real carriers often hop as small polarons."}}, "run_times": {"this_property": ["r²SCAN single point with band energies, 5 runs (18 atoms, 5×5×5 k-mesh, spin-polarised): from 2.6 min (bands at 48 k-points) to 5.6 min (bands at 320 k-points) on 16 vCPUs (Intel Xeon), summing to 20 min.", "BoltzTraP2, band interpolation and Boltzmann transport (18 atoms, 8 bands, 406 irreducible k-points): 10 s on 4 vCPUs (Intel Xeon).", "Together these used 5.3 vCPU-hours."]}}